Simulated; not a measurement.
{"formula": "BaSb2S4", "space_group": "Cc", "property": "refractive index and optical absorption", "method": {"name": "r²SCAN+rVV10 by independent particles, moved to HSE06's gap, without excitons, local fields, phonons or spin–orbit coupling", "program": "dft", "known_error": "In our tests on 54 crystals with direct gaps over 1.2 eV, it missed the refractive index measured below the gap by 3% on average, while Abbe numbers were about a quarter too high, and absorption near the edge was often only half the measured."}, "notes": ["If p, d or f levels of Sb form a band edge, spin–orbit coupling mixes them, which can brighten a weak or forbidden transition, though not one that parity forbids, and can shrink the spread between polarisations.", "The onsets share the error of HSE06's gap. In our tests on 150 semiconductors to which it gave 1 to 4 eV, HSE06 missed the measured gap by 0.3 eV on average, and was up to about 1 eV too narrow in ionic ones.", "Coordinates of k are in the reciprocal axes of the conventional cell.", "The remaining notes are on the crystal's structure and ground state.", "The gap in r²SCAN+rVV10 is typically 20 to 30% too narrow, by our tests."], "caution": "Some of these results are doubtful; see the notes after them.", "values": {"refractive_index_at_long_wavelengths": 2.74, "electronic_permittivity": 7.51, "refractive_index_at_589_nm": 3.05, "refractive_index_at_589_nm_by_polarisation": {"at 61° from a": 2.98, "along b": 3.03, "at 29° from c": 3.14}, "birefringence_at_long_wavelengths": 0.088, "birefringence_at_589_nm": 0.169, "abbe_number": null, "onset_of_direct_absorption_at_1_per_μm_eV": 2.57, "onset_above_band_gap_eV": 0.12, "onset_of_direct_absorption_at_10_per_μm_eV": 2.8, "direct_absorption_at_589_nm_per_μm": 0, "efficiency_of_an_ideal_solar_cell_0.5_μm_thick_by_direct_absorption_percent": 10.7}, "structure": {"cell": {"a": 9.007, "b": 12.47, "c": 8.153, "beta": 122.48}, "sites": [["Ba", "4a", 0, 0.1253, 0], ["Sb", "4a", 0.0204, 0.4934, 0.2437], ["Sb", "4a", 0.3391, 0.2467, 0.8575], ["S", "4a", 0.1185, 0.2621, 0.3787], ["S", "4a", 0.2601, 0.0521, 0.7806], ["S", "4a", 0.2643, 0.4701, 0.0748], ["S", "4a", 0.4181, 0.1923, 0.1965]], "relaxed_in": "r²SCAN+rVV10", "starting_structure": "a calculated one from the Alexandria database"}, "ground_state": {"method": "r²SCAN+rVV10", "program": "dft", "energy_above_hull_meV_per_atom": 88, "magnetic_order": "none"}, "notes_on_the_results": {"notes": ["Every transition is moved up by 0.46 eV, which makes the least direct gap 2.51 eV, as in HSE06. The band gap in HSE06 is 2.45 eV, and without phonons nothing is absorbed between the two.", "The transition across r²SCAN+rVV10's least direct gap, at a point near k = (0.32, 0.42, −0.41), is weak: its Kane energy 2|p|²/m is 0.26 eV, as a mean over polarisations. The first transition at that point whose mean Kane energy is 1 eV or more lies 0.90 eV higher.", "Some polarisation reaches 1 per μm at 2.53 eV, and at 2.70 eV all of them do, a spread of 0.17 eV. The first polarisation lies at 9° from a and the last along b, 90° apart.", "Up to 10 eV, the mean ε₂, smoothed by 0.1 eV, has a peak of 12 at 4.9 eV.", "The mean index rises by 0.4055 from 656 to 486 nm, for an Abbe number of 5.1, which doesn't count, since the crystal absorbs at or near those wavelengths.", "Sunlight (AM1.5G) offers 6.9 mA/cm² above the band gap of 2.45 eV, of which a film 500 nm thick on a mirror, with no reflection at its front, absorbs 5.4 by direct transitions. With only the radiative loss of a perfect absorber with that gap, a film's efficiency would be 10.7%.", "Spin–orbit coupling, which is left out, narrows the least direct gap by 0.07 eV, and may move the onsets by as much.", "The remaining notes are on the crystal's structure and ground state.", "The crystal lies 88 meV per atom above another structure of this formula, a measured one (COD 1536099) in space group P2_1/c."]}, "run_times": {"this_property": ["HSE06 single point with band energies (14 atoms, 3×3×3 k-mesh, bands at 8 k-points): 30 s on 16 vCPUs (AMD EPYC).", "r²SCAN+rVV10 single point with independent-particle optics (14 atoms, 45 k-points, 143 bands, k·p interpolation between the k-points): 88 s on 4 vCPUs (AMD EPYC).", "r²SCAN+rVV10 single point with independent-particle optics (14 atoms, 45 k-points, 1 k-point for the optics, 36 empty bands): 58 s on 4 vCPUs (AMD EPYC).", "Together these used 18 vCPU-minutes."]}}